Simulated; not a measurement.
{"formula": "BeO", "crystal": "BeO", "space_group": "P6_3mc", "property": "how much a point defect lowers the lattice thermal conductivity", "of": {"defect": "In on Be's site", "site": "2b (0.3333, 0.6667, 0.0001)", "charge": 1, "unpaired_electrons": 0, "guest's_distance_from_that_site_in_r²SCAN_Å": 0.03, "masses_amu": {"In": 114.8, "Be": 9.0}, "1e20_per_cm3_as_percent_of_the_atoms": 0.069}, "series": ["Defects on Be's site in BeO, at a charge of +1, as scatterers of heat", "In on Be's site in BeO, at each charge, as a scatterer of heat", "In on Be's site in different crystals, at a charge of +1, as a scatterer of heat"], "method": {"programs": "VASP 6.6.1 for the forces, phono3py 4.13 for three-phonon scattering and the Boltzmann equation, FourPhonon 1.3 for four-phonon scattering, and our own scripts for the sum over the three lowest branches, isotope scattering (by Tamura's formula), relaxations, force constants and T-matrix", "steps": ["The defect's spin and starting structure were taken from a separate search of ours in VASP, among several structures. By that search's energies in r²SCAN, set against HSE06's band edges, this is its stable charge for Fermi levels from 0 to 6.45 eV above the valence-band top, in a gap of 9.56 eV.", "It was relaxed in r²SCAN in supercells of 72 and 192 sites, and from r²SCAN's structure in HSE06 and in PBEsol in 72, each at that method's own lattice constants, in a uniform background charge. Since one k-point can distort a defect in the small supercell, r²SCAN relaxed it there with 3 symmetric ones, and the force that one alone then leaves was taken out of the other two methods' relaxations. Its distances and stretching constants are given for the large supercell in r²SCAN, and for the small one in the other two.", "In each of those, force constants were calculated for the guest and its first neighbours, and for any far-moved or spin-bearing atoms and their neighbours, by moves of ±0.02 Å, with symmetry used for equivalent atoms. In r²SCAN's small supercell that was done for the nearest 18 atoms, out to about the second neighbours, and every method takes the outer ones' part from there. HSE06 and PBEsol take the change from the small supercell to the large one from r²SCAN. Further out, to about 7 Å, the change in the force constants comes from the defect's strain and the pure crystal's third-order constants.", "Each phonon's rate of scattering is the T-matrix's, which holds to all orders for one defect in an endless crystal (after Mingo and others, 2010). It's averaged over the defect's orientations, multiplied by the concentration, and added to the phonon's other rates. A rate that is given for a frequency is a weighted mean over the phonons within about 12% of it, each scaled to it as the fourth power (or within about 20% and as the square, for the pure crystal's). So near a sharp resonance it can be far from the rate at that very frequency. Mass and bonds interfere, so their separate parts don't add up to the whole. A resonance here is a frequency at which one scattering channel's phase shift rises through an odd multiple of π/2, where that channel scatters as strongly as it can. It may be sharp or very broad, and is counted only if the shift goes on by at least 0.1π before it falls back. The shifts are found with the crystal's spectrum smoothed over about 0.2% of its highest frequency, so a resonance that needs a sharper feature of that spectrum, such as a flat band's edge, isn't counted. In 200 tests on coarser grids of frequencies and wavevectors, 96% gave the same result within 3%. In the others the lowest resonance moved by up to 60%, or was found on only one grid.", "The pure crystal was relaxed in each method, at 0 K and with no thermal expansion. HSE06's was relaxed in r²SCAN with the hybrid's change in the forces and stress added, as found in a supercell of 72 atoms.", "Its harmonic force constants come from moving each atom by ±0.02 Å, in r²SCAN in a supercell of 192 atoms. HSE06's and PBEsol's are those, plus the method's own difference from r²SCAN in 72 atoms. Each supercell has one k-point, away from Γ, and a cutoff of 420 eV. The dipoles' long-range part has VASP's Born charges in PBEsol, and the electronic permittivity in r²SCAN from our DFT code. It's multiplied by 0.97 in HSE06 and 0.87 in PBEsol, as fitted to their distant force constants.", "Its third- and fourth-order constants were fitted to the forces in small, randomly shaken supercells, in r²SCAN and in PBEsol. HSE06 has no fit of its own. It takes r²SCAN's, with the third order multiplied by 1.06, the ratio of the two methods' cubic forces in one shaken supercell.", "The conductivity is the lattice's alone, with three-phonon, four-phonon and natural isotope scattering, and is a mean over directions unless one is named. Relaxation times were summed over a mesh of 10,625 wavevectors, except in the three lowest branches, which our own script summed over 6,000 distinct ones that crowd towards Γ. There the three- and four-phonon rates are interpolated, with the three-phonon ones near Γ calculated on meshes two and four times as fine. For longer waves than were calculated, both are taken to fall as the square of the frequency. What the full solution of the Boltzmann equation adds to the relaxation times' result was taken from a mesh of 2,025 wavevectors, and the tunnelling between branches was added."], "known_error": "This method missed our pass mark against measurements at 300 K. For 11 impurities that give few free carriers, r²SCAN's added thermal resistivity is typically off by a factor of 1.6, either way, where the mark was 1.5. The worst three are off by 2.5 to 3, and the conductivity itself typically by 22%. Of 21 pairs of their samples that differ clearly, 15 are in the right order. A twelfth impurity gave no result. No oxide is in that check. It's much worse for dopants that give free carriers. For five in Si, 3C-SiC and GaN, the measured added resistivity is typically four times r²SCAN's, and can be far more, probably because the carriers' own scattering is left out. So these values aren't those of a crystal with that many free carriers. The change in the force constants is cut off beyond the nearest atoms, in every method alike. Against r²SCAN's own forces for a frozen sound wave, on ten dopants, that put the bonds' part of the scattering off by about 10% in the middle of the acoustic band, and by a typical factor of 1.5 (2.7 at worst) at the lowest frequencies tested, either way. Against published calculations of 12 defects, r²SCAN's added resistivity is within 40% for nine. For three shallow dopants it's about two to four times smaller than theirs, which we haven't explained."}, "results": {"r²SCAN": {"mean_conductivity_at_300_K_without_free_carriers_W_per_m_K": {"pure": 348, "1e17 per cm³": 347, "1e18 per cm³": 337, "1e19 per cm³": 288, "1e20 per cm³": 142, "1e21 per cm³": 31.3}, "defects_per_cm3_that_lower_it_by": {"a tenth": 4.6e+18, "half": 6.5e+19}, "with_1e20_defects_per_cm3": {"fall_at_300_K_percent": 59, "added_thermal_resistivity_at_300_K_m_K_per_kW": 4.2, "conductivity_at_300_K_with_part_of_the_scattering_W_per_m_K": {"the change of mass alone": 180, "the change of the bonds alone": 176}, "other_conductivities_W_per_m_K": {"across c, at 300 K": {"pure": 346, "with_defects": 139}, "along c, at 300 K": {"pure": 353, "with_defects": 147}, "at 200 K": {"pure": 692, "with_defects": 161}, "at 400 K": {"pure": 228, "with_defects": 120}, "at 600 K": {"pure": 131, "with_defects": 87.6}, "with boundaries that limit free paths to 20 nm, at 300 K": {"pure": 55.0, "with_defects": 43.1}, "with boundaries that limit free paths to 100 nm, at 300 K": {"pure": 155, "with_defects": 88.9}, "with boundaries that limit free paths to 1000 nm, at 300 K": {"pure": 291, "with_defects": 125}}, "below_which_half_of_the_heat_is_carried_by_relaxation_times_at_300_K": {"frequency_THz": {"pure": 11}, "free_path_nm": {"pure": 87}}, "mean_scattering_rates_of_phonons_at_300_K_per_ns": {"3 THz": {"by_the_defects": 140, "by_their_mass_alone": 21, "by_their_bonds_alone": 1.4, "in_the_pure_crystal": 11}, "4 THz": {"by_the_defects": 450, "by_their_mass_alone": 310, "by_their_bonds_alone": 5.9, "in_the_pure_crystal": 22}, "6 THz": {"by_the_defects": 71, "by_their_mass_alone": 140, "by_their_bonds_alone": 70, "in_the_pure_crystal": 56}, "8 THz": {"by_the_defects": 67, "by_their_mass_alone": 58, "by_their_bonds_alone": 220, "in_the_pure_crystal": 85}, "12 THz": {"by_the_defects": 100, "by_their_mass_alone": 48, "by_their_bonds_alone": 96, "in_the_pure_crystal": 73}, "16 THz": {"by_the_defects": 110, "by_their_mass_alone": 59, "by_their_bonds_alone": 82, "in_the_pure_crystal": 89}}}, "lowest_resonance": {"frequency_THz": 3.5}, "the_guest's_neighbours": [{"to": "3 O", "distance_Å": 1.97, "stretching_constant_eV_per_Å2": 18.8}, {"to": "1 O", "distance_Å": 1.98, "stretching_constant_eV_per_Å2": 17.1}], "Be's_neighbours_in_the_pure_crystal": [{"to": "3 O", "distance_Å": 1.64, "stretching_constant_eV_per_Å2": 5.0}, {"to": "1 O", "distance_Å": 1.65, "stretching_constant_eV_per_Å2": 4.6}], "principal_stiffnesses_against_moving_that_atom_alone_eV_per_Å2": {"In": [28.3, 30.7, 30.7], "Be in the pure crystal": [15.8, 16.9, 16.9]}}, "HSE06": {"mean_conductivity_at_300_K_without_free_carriers_W_per_m_K": {"pure": 377, "1e17 per cm³": 376, "1e18 per cm³": 366, "1e19 per cm³": 313, "1e20 per cm³": 153, "1e21 per cm³": 33.6}, "defects_per_cm3_that_lower_it_by": {"a tenth": 4.6e+18, "half": 6.4e+19}, "with_1e20_defects_per_cm3": {"fall_at_300_K_percent": 60, "added_thermal_resistivity_at_300_K_m_K_per_kW": 3.9, "conductivity_at_300_K_with_part_of_the_scattering_W_per_m_K": {"the change of mass alone": 188, "the change of the bonds alone": 190}, "other_conductivities_W_per_m_K": {"across c, at 300 K": {"pure": 374, "with_defects": 149}, "along c, at 300 K": {"pure": 385, "with_defects": 160}, "at 200 K": {"pure": 749, "with_defects": 173}, "at 400 K": {"pure": 249, "with_defects": 131}, "at 600 K": {"pure": 146, "with_defects": 96.7}, "with boundaries that limit free paths to 20 nm, at 300 K": {"pure": 56.8, "with_defects": 44.6}, "with boundaries that limit free paths to 100 nm, at 300 K": {"pure": 162, "with_defects": 93.4}, "with boundaries that limit free paths to 1000 nm, at 300 K": {"pure": 312, "with_defects": 133}}, "below_which_half_of_the_heat_is_carried_by_relaxation_times_at_300_K": {"frequency_THz": {"pure": 11}, "free_path_nm": {"pure": 92}}, "mean_scattering_rates_of_phonons_at_300_K_per_ns": {"3 THz": {"by_the_defects": 130, "by_their_mass_alone": 19, "by_their_bonds_alone": 1.4, "in_the_pure_crystal": 12}, "4 THz": {"by_the_defects": 480, "by_their_mass_alone": 260, "by_their_bonds_alone": 5.5, "in_the_pure_crystal": 22}, "6 THz": {"by_the_defects": 71, "by_their_mass_alone": 160, "by_their_bonds_alone": 65, "in_the_pure_crystal": 51}, "8 THz": {"by_the_defects": 67, "by_their_mass_alone": 62, "by_their_bonds_alone": 220, "in_the_pure_crystal": 75}, "12 THz": {"by_the_defects": 99, "by_their_mass_alone": 49, "by_their_bonds_alone": 95, "in_the_pure_crystal": 73}, "16 THz": {"by_the_defects": 110, "by_their_mass_alone": 69, "by_their_bonds_alone": 78, "in_the_pure_crystal": 85}}}, "lowest_resonance": {"frequency_THz": 3.6}, "the_guest's_neighbours": [{"to": "3 O", "distance_Å": 1.95, "stretching_constant_eV_per_Å2": 20.1}, {"to": "1 O", "distance_Å": 1.96, "stretching_constant_eV_per_Å2": 18.3}], "Be's_neighbours_in_the_pure_crystal": [{"to": "3 O", "distance_Å": 1.64, "stretching_constant_eV_per_Å2": 5.5}, {"to": "1 O", "distance_Å": 1.65, "stretching_constant_eV_per_Å2": 5.1}], "principal_stiffnesses_against_moving_that_atom_alone_eV_per_Å2": {"In": [28.8, 31.0, 31.0], "Be in the pure crystal": [16.7, 17.8, 17.8]}}, "PBEsol": {"mean_conductivity_at_300_K_without_free_carriers_W_per_m_K": {"pure": 366, "1e17 per cm³": 365, "1e18 per cm³": 356, "1e19 per cm³": 306, "1e20 per cm³": 153, "1e21 per cm³": 34.3}, "defects_per_cm3_that_lower_it_by": {"a tenth": 4.8e+18, "half": 6.8e+19}, "with_1e20_defects_per_cm3": {"fall_at_300_K_percent": 58, "added_thermal_resistivity_at_300_K_m_K_per_kW": 3.8, "conductivity_at_300_K_with_part_of_the_scattering_W_per_m_K": {"the change of mass alone": 181, "the change of the bonds alone": 192}, "other_conductivities_W_per_m_K": {"across c, at 300 K": {"pure": 362, "with_defects": 149}, "along c, at 300 K": {"pure": 376, "with_defects": 160}, "at 200 K": {"pure": 738, "with_defects": 176}, "at 400 K": {"pure": 241, "with_defects": 129}, "at 600 K": {"pure": 140, "with_defects": 94.2}, "with boundaries that limit free paths to 20 nm, at 300 K": {"pure": 55.7, "with_defects": 44.0}, "with boundaries that limit free paths to 100 nm, at 300 K": {"pure": 158, "with_defects": 92.1}, "with boundaries that limit free paths to 1000 nm, at 300 K": {"pure": 301, "with_defects": 131}}, "below_which_half_of_the_heat_is_carried_by_relaxation_times_at_300_K": {"frequency_THz": {"pure": 10}, "free_path_nm": {"pure": 91}}, "mean_scattering_rates_of_phonons_at_300_K_per_ns": {"3 THz": {"by_the_defects": 200, "by_their_mass_alone": 23, "by_their_bonds_alone": 1.3, "in_the_pure_crystal": 12}, "4 THz": {"by_the_defects": 330, "by_their_mass_alone": 340, "by_their_bonds_alone": 5.5, "in_the_pure_crystal": 22}, "6 THz": {"by_the_defects": 65, "by_their_mass_alone": 140, "by_their_bonds_alone": 73, "in_the_pure_crystal": 49}, "8 THz": {"by_the_defects": 64, "by_their_mass_alone": 57, "by_their_bonds_alone": 190, "in_the_pure_crystal": 70}, "12 THz": {"by_the_defects": 98, "by_their_mass_alone": 55, "by_their_bonds_alone": 88, "in_the_pure_crystal": 74}, "16 THz": {"by_the_defects": 110, "by_their_mass_alone": 69, "by_their_bonds_alone": 73, "in_the_pure_crystal": 94}}}, "lowest_resonance": {"frequency_THz": 3.5}, "the_guest's_neighbours": [{"to": "3 O", "distance_Å": 1.96, "stretching_constant_eV_per_Å2": 18.8}, {"to": "1 O", "distance_Å": 1.97, "stretching_constant_eV_per_Å2": 17.0}], "Be's_neighbours_in_the_pure_crystal": [{"to": "3 O", "distance_Å": 1.65, "stretching_constant_eV_per_Å2": 5.6}, {"to": "1 O", "distance_Å": 1.65, "stretching_constant_eV_per_Å2": 5.1}], "principal_stiffnesses_against_moving_that_atom_alone_eV_per_Å2": {"In": [26.7, 28.7, 28.7], "Be in the pure crystal": [16.0, 17.0, 17.0]}}}, "agreement": "At 300 K, 1e20 of these defects per cm³ lower the mean conductivity by 59% in r²SCAN, 60% in HSE06 and 58% in PBEsol. So the methods agree closely on the added resistivity, whose largest value is 1.10 times the smallest. Beside that of the Be that it replaces, the guest's mean stiffness is 80% higher in r²SCAN, 74% higher in HSE06 and 68% higher in PBEsol. In every method the changes of mass and of the bonds scatter about equally. The lowest resonance is at 3.5 THz in r²SCAN, 3.6 THz in HSE06 and 3.5 THz in PBEsol.", "structure": {"host": {"cell_in_Å": {"r²SCAN": {"a": 2.693, "c": 4.374}, "HSE06": {"a": 2.684, "c": 4.36}, "PBEsol": {"a": 2.694, "c": 4.376}}, "sites_in_r²SCAN": [["Be", "2b", 0.3333, 0.6667, 0.0001], ["O", "2b", 0.3333, 0.6667, 0.3779]], "starting_structure": "a measured one from the Crystallography Open Database"}, "the_guest's_place_in_r²SCAN_as_fractions_of_the_cell": [0.334, 0.667, 0.994], "nearby_atoms_in_r²SCAN_in_Å_from_the_guest_with_x_along_a_and_y_in_the_plane_of_a_and_b": [["In", 0.0, 0.0, 0.0], ["O", 1.62, -0.94, -0.61], ["O", 0.0, 1.87, -0.61], ["O", -1.62, -0.94, -0.61], ["O", 0.0, 0.0, 1.98], ["O", 0.0, 0.0, -2.61], ["Be", 1.43, -0.83, -2.25], ["Be", 0.0, 1.65, -2.25], ["Be", -1.43, -0.83, -2.25], ["Be", -1.39, 2.44, 0.03], ["Be", 1.41, -2.42, 0.03], ["Be", 2.8, -0.02, 0.03], ["Be", 1.39, 2.44, 0.03], ["Be", -2.81, -0.02, 0.03], ["Be", -1.42, -2.42, 0.03], ["Be", 1.4, -0.81, 2.33], ["Be", 0.0, 1.61, 2.33], ["Be", -1.4, -0.81, 2.33]]}, "notes": {"on all the methods": ["These values are for this defect alone, spread at random, with no clusters or precipitates. The higher concentrations may be far more than the crystal can dissolve.", "A charged defect comes with free carriers or with other defects that balance its charge, and their own scattering is left out, as is any heat that carriers conduct. For a shallow dopant, the free carriers can scatter more than the dopant does.", "The charge's pull on the ions is included only within the supercell. In 16 tests in r²SCAN, carrying it on to 11 Å by Coulomb's law typically raised the added resistivity by about 10% (from −4 to +21%), so it's probably a little low here, unless other charges screen that pull. The rates at the lowest frequencies typically rose by half, and at most nearly threefold, while some others fell. In 56 more tests it moved the lowest resonance by over 10% in about a tenth, and at most by a factor of two.", "Spin–orbit coupling is left out.", "In r²SCAN, the added resistivity at 1e20 per cm³ changes by 0.9% without the finest mesh of wavevectors, by relaxation times, and by under 0.1% if the second neighbours' own force constants come from the strain alone.", "In the small supercell, one k-point leaves a force of up to 0.11 eV/Å in r²SCAN on the structure that was relaxed with several. So the defect feels its periodic images strongly there, and the other methods' differences from r²SCAN are less sure.", "The pure crystal's own force constants and scattering rates were calculated once beforehand, in 112 core-hours, which the runs below leave out.", "VASP prints its BRMIX warning once in a charged cell's first, rough run, since that starts from neutral atoms' density. That one is harmless."]}, "run_times": ["r²SCAN relaxation in VASP (72 atoms): 380 s on 32 vCPUs (AMD EPYC).", "r²SCAN relaxation in VASP, 2 runs (72 to 192 atoms): 62 to 786 s each on 16 vCPUs (AMD EPYC).", "r²SCAN force constants in VASP, 3 runs (72 to 192 atoms): 783 to 1,807 s each on 16 vCPUs (AMD EPYC).", "the change in the force constants, and the supercell's stability, 4 runs: 1 to 2 s each on 4 vCPUs (AMD EPYC, Intel Xeon).", "the T-matrix, and the Boltzmann equation in phono3py, 3 runs: 210 to 258 s each on 16 vCPUs (AMD EPYC, Intel Xeon).", "the scattering's phase shifts, for any resonances, 3 runs: 64 to 77 s each on 16 vCPUs (AMD EPYC).", "HSE06 relaxation in VASP (72 atoms): 291 s on 16 vCPUs (Intel Xeon).", "HSE06 force constants in VASP (72 atoms): 1,226 s on 16 vCPUs (AMD EPYC).", "PBEsol relaxation in VASP (72 atoms): 64 s on 16 vCPUs (AMD EPYC).", "PBEsol force constants in VASP (72 atoms): 357 s on 16 vCPUs (AMD EPYC)."]}